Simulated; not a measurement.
{"formula": "La2PoO2", "space_group": "I4/mmm", "property": "refractive index and optical absorption", "method": {"name": "r²SCAN by independent particles, moved to HSE06's gap, without excitons, local fields, phonons or spin–orbit coupling", "program": "dft", "known_error": "In our tests on 54 crystals with direct gaps over 1.2 eV, it missed the refractive index measured below the gap by 3% on average, while Abbe numbers were about a quarter too high, and absorption near the edge was often only half the measured."}, "notes": ["If p, d or f levels of Po form a band edge, spin–orbit coupling mixes them, which can shrink the spread between polarisations. r²SCAN misplaces the f levels of La, so the transitions from or to them are unreliable.", "The onsets share the error of HSE06's gap. We have no test against measurement on compounds of Po or At, and in our tests on 56 of Tl, Pb or Bi, HSE06 without spin–orbit coupling missed the measured gap by 0.5 eV on average, and was usually too wide.", "The remaining notes are on the crystal's structure and ground state.", "Nearly all the compounds of Po from which the hull is built are copies of like elements' compounds, so a missing competing phase is likelier than usual.", "Without spin–orbit coupling, the gap in r²SCAN of a compound of Pb, Bi or Po can be far wider than the real one, as it is in PbTe and Bi₂Te₃.", "With spin–orbit coupling a gap in r²SCAN is usually too narrow, so it needn't be nearer the real one than the gap without."], "caution": "Some of these results are doubtful; see the notes after them.", "values": {"refractive_index_at_long_wavelengths": 2.6, "electronic_permittivity": 6.77, "refractive_index_at_589_nm": 2.89, "refractive_index_at_589_nm_by_polarisation": {"across c": 3.0, "along c": 2.64}, "birefringence_at_long_wavelengths": 0.191, "birefringence_at_589_nm": 0.359, "abbe_number": null, "onset_of_direct_absorption_at_1_per_μm_eV": 2.59, "onset_above_band_gap_eV": 0.28, "onset_of_direct_absorption_at_10_per_μm_eV": 2.69, "direct_absorption_at_589_nm_per_μm": 0, "efficiency_of_an_ideal_solar_cell_0.5_μm_thick_by_direct_absorption_percent": 9.5}, "structure": {"cell": {"a": 4.171, "c": 13.321}, "sites": [["La", "4e", 0, 0, 0.3384], ["Po", "2a", 0, 0, 0], ["O", "4d", 0, 0.5, 0.25]], "relaxed_in": "r²SCAN", "starting_structure": "a guess, made by putting other elements into another crystal's structure, with its cell estimated from like compounds, by learned potentials and a fit to DFT's volumes"}, "ground_state": {"method": "r²SCAN", "program": "dft", "energy_above_hull_meV_per_atom": 0, "magnetic_order": "none"}, "notes_on_the_results": {"notes": ["Every transition is moved up by 0.27 eV, which makes the least direct gap 2.59 eV, as in HSE06. The band gap in HSE06 is 2.31 eV, and without phonons nothing is absorbed between the two.", "The transition across r²SCAN's least direct gap, at Γ, is allowed: its Kane energy 2|p|²/m is 2.62 eV, as a mean over polarisations (3.9 across c and 0.00 along c). That is summed over the 2 transitions within about 0.03 eV of the lowest.", "Some polarisation reaches 1 per μm at 2.59 eV, and at 3.42 eV all of them do, a spread of 0.83 eV. By axis, it is first reached at 2.59 eV across c and 3.42 eV along c.", "Up to 10 eV, the mean ε₂, smoothed by 0.1 eV, has peaks of 4.2 at 3.0 eV, 12 at 4.7 eV and 6.8 at 6.9 eV.", "The mean index rises by 0.5022 from 656 to 486 nm, for an Abbe number of 3.8, which doesn't count, since the crystal absorbs at or near those wavelengths.", "Sunlight (AM1.5G) offers 8.8 mA/cm² above the band gap of 2.31 eV, of which a film 500 nm thick on a mirror, with no reflection at its front, absorbs 5.2 by direct transitions. With only the radiative loss of a perfect absorber with that gap, a film's efficiency would be 9.5%.", "Spin–orbit coupling, which is left out, narrows the least direct gap by 0.74 eV, and may move the onsets by as much. The absorption at 589 nm could then be much stronger. A solar cell's efficiency could be far from this one."]}, "run_times": {"this_property": ["HSE06 single point with band energies (5 atoms, 72 k-points, bands at 2 k-points): 16 s on 16 vCPUs (Intel Xeon).", "r²SCAN single point with independent-particle optics, 2 runs (5 atoms, 147 k-points): 9 s (1 k-point for the optics, 34 empty bands) and 96 s (47 empty bands, k·p interpolation between the k-points) on 4 vCPUs (Intel Xeon).", "Together these used 11 vCPU-minutes."]}}